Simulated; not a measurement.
{"formula": "Pt2AuTe3", "space_group": "P-3m1", "property": "optical response and colour of a metal", "method": {"name": "r²SCAN", "program": "dft", "known_error": "In our tests on 21 metals, its reflectance near 633 nm missed the measured one by 4 percentage points in the median, but by 19 to 28 in copper, TiN and AuAl₂, and in an earlier test by 38 in VN."}, "notes": ["The spectrum is that of independent particles, without local fields or spin–orbit coupling. The free electrons' damping isn't calculated, but taken as 0.1 eV. The transitions between bands are smeared by 0.1 eV, and their lifetimes, which would smooth peaks and dips, are left out.", "A reflectance is a flat surface's at normal incidence, and the colour is that of its mirror reflection in daylight. They and ε are means over polarisations. The film is free-standing and has that mean ε, and the sunlight is AM1.5G. The sphere is far smaller than the wavelength, and a value for a range is a mean over photon energy.", "The lowest plasmon is taken as the first energy at which ε₁ rises through zero with an ε₂ under 2, or under 5 if that zero is sharp. The strongest peak of energy loss can lie far higher. Over 8 eV ε₁ often grazes zero, so the plasmon can be many eV wide, and another zero could have counted. Its energy hasn't been tested against measurement."], "structure": {"cell": {"a": 7.928, "c": 5.223}, "sites": [["Pt", "1a", 0, 0, 0], ["Pt", "3e", 0.5, 0, 0], ["Au", "2d", "1/3", "2/3", 0.3259], ["Te", "6i", 0.1751, 0.8249, 0.7421]], "relaxed_in": "r²SCAN", "starting_structure": "a calculated one from the Alexandria database"}, "values": {"unscreened_plasma_energy_of_free_electrons_eV": 2.91, "least_unscreened_plasma_energy_over_polarisations_eV": 2.58, "polarisation_of_plasmon_and_onset": "across c", "lowest_plasmon_eV": 16.57, "interband_onset_eV": null, "reflectance_percent": {"450 nm": 62, "550 nm": 61, "633 nm": 63, "650 nm": 63}, "permittivity_at_633_nm": {"ε1": -4.2, "ε2": 33}, "interband_ε2": {"0.5 eV": 44, "0.75 eV": 44, "1 eV": 30, "1.25 eV": 27, "1.5 eV": 33, "2 eV": 30, "3 eV": 12, "5 eV": 7.4}, "plasmonic_quality_−ε1/ε2_at_633_nm": 0.13, "colour_CIELAB": {"L*": 83, "a*": 1, "b*": 0, "C*": 1}, "sunlight_absorbed_by_an_opaque_piece_percent": 40, "daylight_through_a_10_nm_film_percent": 16, "width_of_hyperbolic_range_eV": 0.0, "absorption_of_a_small_sphere_in_water_um2_per_um3": {"400 to 700 nm": 13, "700 to 1350 nm": 3.8}, "mean_interband_ε2_from_800_to_2500_nm": 35}, "ground_state": {"method": "r²SCAN", "program": "dft", "energy_above_hull_meV_per_atom": 64, "magnetic_order": "none"}, "notes_on_the_results": {"notes": ["The free electrons' plasma energy is 2.91 eV (3.1 across c and 2.6 along c). The plasmon is given for light polarised across c, where the crystal conducts best. That polarisation's ε₁ first rises through zero at 0.56 eV, but with an ε₂ of 56 that is too damped to count as a plasmon. The lowest zero that is sharp, or has little loss, is the plasmon at 16.57 eV.", "Up to 8 eV, the mean ε₂ of the transitions between bands has a local peak of 36 at 1.8 eV. For light polarised across c, the ε₂ of the transitions between bands is already over 1 at 0.3 eV, the lowest energy that is looked at, so no onset is given. A clear window, in which it stays under 1 just above the plasmon, is looked for only where the plasmon lies under 5 eV.", "The absorption of a small sphere of it in water has no strong, clear peak between 0.5 and 5 eV, but rises to 67 μm² per μm³ by 5 eV. The sphere's plasmon needs ε₁ near −3.5 and a small ε₂.", "From 0.68 eV to 0.98 eV, ε₁ is negative for one polarisation and positive for another, and that is the widest of several such stretches. But to count as hyperbolic it has to be larger in size than ε₂ in both, and no such range is 0.05 eV wide. Within that stretch it comes nearest at 0.80 eV, where ε is −5.9 + 47i across c and 13 + 30i along c."]}, "run_times": {"this_property": ["r²SCAN single point with independent-particle optics (12 atoms, 243 k-points, 204 bands, k·p interpolation between the k-points): 5.2 min on 4 vCPUs (Intel Xeon)."]}}